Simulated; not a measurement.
{"formula": "Mg4AgAu15", "space_group": "P4/mmm", "property": "relaxed structure and formation energy", "method": {"name": "r²SCAN", "program": "dft", "known_error": "On alloys and other crystals with few anions or none in our tests, it missed measured formation enthalpies by 0.05 eV per atom and volumes by 1.5% on average. Its competing phases and elements may have used any of our builds. Put on one zero, their energies agreed within 0.13 meV per atom in nine of ten, but about one magnetic run in fifty ended in another state."}, "notes": ["A learned potential took the relaxation's first steps, and DFT finished it. No distortion of lower symmetry was looked for, except any that an order of spins or orbitals brings, so the crystal may be unstable against one.", "The values with spin–orbit coupling rest on a further run, with no atom moved. All the others leave it out.", "The hull is built from a list of measured and predicted phases of these elements, in the same method. Most of those were relaxed by a learned potential and then loosely by DFT, which in a few left the potential's cell as it was.", "In our tests the cohesive energies of 22 transition metals missed by 0.4 eV per atom on average, and a compound carries its elements' errors in proportion.", "The states at the Fermi level are averaged over about 0.1 eV.", "A label such as Mg1 counts that element's sites, in the structure's order.", "The formation energy is relative to hcp Mg, fcc Ag and fcc Au.", "Our list of phases has no other structure of this formula, so none was compared."], "structure": {"cell": {"a": 4.107, "c": 20.531}, "sites": [["Mg", "2g", 0, 0, 0.1992], ["Mg", "2g", 0, 0, 0.4], ["Ag", "1a", 0, 0, 0], ["Au", "1c", 0.5, 0.5, 0], ["Au", "2e", 0, 0.5, 0.5], ["Au", "2h", 0.5, 0.5, 0.2007], ["Au", "2h", 0.5, 0.5, 0.4001], ["Au", "4i", 0, 0.5, 0.1016], ["Au", "4i", 0, 0.5, 0.3002]], "relaxed_in": "r²SCAN", "before_relaxation": {"source": "a calculated one from the Alexandria database", "space_group": "P4/mmm", "cell": {"a": 4.11, "c": 21.126}, "sites": [["Mg", "2g", 0, 0, 0.1989], ["Mg", "2g", 0, 0, 0.4002], ["Ag", "1a", 0, 0, 0], ["Au", "1c", 0.5, 0.5, 0], ["Au", "2e", 0, 0.5, 0.5], ["Au", "2h", 0.5, 0.5, 0.201], ["Au", "2h", 0.5, 0.5, 0.4004], ["Au", "4i", 0, 0.5, 0.1017], ["Au", "4i", 0, 0.5, 0.3002]]}}, "values": {"formation_energy_eV_per_atom": -0.326, "energy_above_hull_meV_per_atom": 14, "cohesive_energy_eV_per_atom": 3.38, "band_gap_eV": 0.0, "states_at_fermi_level_per_eV_per_atom": 0.27, "unenhanced_sommerfeld_coefficient_mJ_per_K2_per_mol_of_atoms": 0.64, "density_g_per_cm3": 15.15, "volume_Å3_per_atom": 17.32, "magnetic_order": "none", "formation_energy_with_spin_orbit_eV_per_atom": -0.332, "band_gap_with_spin_orbit_eV": 0.0, "states_at_fermi_level_with_spin_orbit_per_eV_per_atom": 0.3, "dimensions_of_bonding": 3, "is_polar": false, "nearest_neighbours_Å": {"Mg–Au": 2.87, "Au–Au": 2.89, "Ag–Au": 2.9}, "neighbours": {"Mg1 and Mg2": "12 Au at 2.87 to 2.92 Å [cuboctahedron]", "Ag": "12 Au (4 at 2.90 and 8 at 2.93 Å) [cuboctahedron]", "Au1": "4 Ag at 2.90 Å and 8 Au at 2.93 Å [cuboctahedron]", "Au2, Au3, Au4 and Au6": "8 Au at 2.89 to 2.90 Å and 4 Mg at 2.90 to 2.92 Å [cuboctahedron]", "Au5": "2 Mg at 2.87 Å, 8 Au (2 at 2.89, 4 at 2.90 and 2 at 2.93 Å) and 2 Ag at 2.93 Å [cuboctahedron]"}, "lowest_mixture_of_other_formulas": [{"formula": "Mg3Au10", "space_group": "P6_3/m", "share_of_atoms": 0.867, "formation_energy_eV_per_atom": -0.382, "structure_is_by_analogy": true}, {"formula": "Ag2Au3", "space_group": "P4/m", "share_of_atoms": 0.111, "formation_energy_eV_per_atom": -0.071, "structure_is_from": "OQMD"}, {"formula": "AgAu3", "space_group": "Pm-3m", "share_of_atoms": 0.022, "formation_energy_eV_per_atom": -0.06, "structure_is_from": "the Materials Project"}], "energy_above_that_mixture_meV_per_atom": 14}, "notes_on_the_results": {"notes": ["The relaxed crystal is itself among the listed phases, one from Alexandria.", "No lower state came from starting with parallel spins."]}, "run_times": {"relaxation_and_ground_state": ["The learned potential PET-MAD, first guess at the structure, which DFT may not use (20 atoms): 12 s on 4 vCPUs (AMD EPYC).", "r²SCAN single point, 4 runs (20 atoms): from 23 s (98 k-points, light settings) to 99 s (98 k-points, spin-polarised, light settings) on 4 vCPUs (Intel Xeon), summing to 3.1 min.", "r²SCAN single point (20 atoms, 676 k-points): 47 s on 16 vCPUs (Intel Xeon).", "r²SCAN relaxation, 2 runs (20 atoms): 36 s (128 k-points, 6 steps) and 86 s (676 k-points, 4 steps) on 16 vCPUs (Intel Xeon).", "r²SCAN single point with band energies (20 atoms, 128 k-points, bands at 77 k-points): 46 s on 16 vCPUs (Intel Xeon).", "r²SCAN single point with density of states (20 atoms, 50 k-points, 400-point k-mesh for the density of states): 21 s on 16 vCPUs (Intel Xeon).", "r²SCAN+SOC single point with density of states (20 atoms, 50 k-points, 400-point k-mesh for the density of states): 38 s on 16 vCPUs (AMD EPYC).", "Together these used 86 vCPU-minutes."]}}